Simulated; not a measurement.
{"formula": "YInTe2", "space_group": "P2/m", "property": "orbital make-up of the electronic states", "method": {"name": "r²SCAN+rVV10, with Löwdin's projections of the states", "program": "our DFT code", "known_error": "In our tests on 61 crystals, our DFT code and VASP agreed within 0.05 eV on a centre and 1 point on a share nine times in ten, but another choice of orbitals often changes a share by 10 to 60% of itself, and typically moves a centre by 0.1 eV, or by 0.3 for an early metal's d and 0.7 for a metal's p."}, "notes": ["Our DFT code projects the states on free atoms' orbitals, made orthogonal by Löwdin's method, and our own script averages over energy, so counts and shares are approximate.", "A shell's centre is the mean energy of the middle 80% of its filled states, over all its element's atoms, and its marks are the means around their 10% and 90% points. Its count includes its share of the bonds, so a formally empty shell has one too.", "Energies are from the valence-band top, and states are counted down to −17 eV. A shell may have gaps between its marks, so its centre is a mean and needn't be a level. Weight in a distant band can pull a mark far out, and the centre too.", "The shares of the highest filled and the lowest empty state are means over any states that are degenerate with them. Those within 0.3 eV can differ, since a flatter band nearby can outweigh that state.", "The rest of the states lies in shells that aren't named, such as most elements' outer s, or in no orbital, as between the atoms. Most metals' empty p shells aren't projected on, so their neighbours' counts and shares take in part of that weight.", "The d shell of Y is wide enough to take in part of the neighbours' states, so its weight in the filled states can be too high.", "These states are calculated without spin–orbit coupling, which would split In 5p and Te 5p.", "The remaining notes are on the crystal's structure and ground state.", "Without spin–orbit coupling, a narrow gap in r²SCAN+rVV10 of a compound of Sb, Te, Hg or Tl can be too wide as well as too narrow.", "With spin–orbit coupling a gap in r²SCAN+rVV10 is usually too narrow, so it needn't be nearer the real one than the gap without."], "structure": {"cell": {"a": 7.596, "b": 4.357, "c": 8.617, "beta": 105.24}, "sites": [["Y", "1a", 0, 0, 0], ["Y", "1e", 0.5, 0.5, 0], ["In", "2m", 0.2173, 0, 0.5352], ["Te", "2m", 0.3959, 0, 0.2127], ["Te", "2n", 0.1027, 0.5, 0.7862]], "relaxed_in": "r²SCAN+rVV10", "starting_structure": "a calculated one from the Alexandria database"}, "values": {"filled_shells": {"Y 4d": {"electrons_per_atom": 1.8, "centre_eV": null, "lower_mark_eV": null, "upper_mark_eV": -1.2}, "In 5s": {"electrons_per_atom": 1.8, "centre_eV": -3.78, "lower_mark_eV": -6.1, "upper_mark_eV": -0.8}, "In 5p": {"electrons_per_atom": 1.2, "centre_eV": null, "lower_mark_eV": null, "upper_mark_eV": -1.8}, "Te 5s": {"electrons_per_atom": 1.7, "centre_eV": -11.01, "lower_mark_eV": -11.4, "upper_mark_eV": -9.6}, "Te 5p": {"electrons_per_atom": 4.6, "centre_eV": -2.52, "lower_mark_eV": -4.3, "upper_mark_eV": -1.2}}, "shares_within_0.3_eV_of_the_valence_band_top_percent": {"Te 5p": 65, "In 5s": 19, "In 5p": 8, "Y 4d": 5, "Te 5s": 2, "the rest": 2}, "shares_within_0.3_eV_of_the_conduction_band_bottom_percent": {"Y 4d": 63, "In 5p": 21, "Te 5p": 8, "Te 5s": 1, "In 5s": 1, "the rest": 6}, "shares_of_the_highest_filled_state_percent": {"Te 5p": 67, "In 5s": 17, "In 5p": 12, "Te 5s": 2, "the rest": 2}, "shares_of_the_lowest_empty_state_percent": {"Y 4d": 82, "In 5p": 10, "Te 5p": 2, "the rest": 5}}, "ground_state": {"method": "r²SCAN+rVV10", "program": "our DFT code", "energy_above_hull_meV_per_atom": 51, "magnetic_order": "none"}, "notes_on_the_results": {"notes": ["Part of Y 4d lies far down, among the s bands, which pull its lower mark down to −9.3 eV, and can pull its centre too, which comes out at −3.01 eV, so neither is given as a value.", "Part of In 5p lies far down, among the s bands, which pull its lower mark down to −11.1 eV, and can pull its centre too, which comes out at −4.33 eV, so neither is given as a value.", "The remaining notes are on the crystal's structure and ground state.", "Another structure of this formula, one built by analogy with a form of TlYTe₂, in space group R-3m, lies 32 meV per atom below the crystal."]}, "run_times": {"this_property": ["Our DFT code, r²SCAN+rVV10 single point with density of states (8 atoms, 112 k-points, 728-point k-mesh for the density of states): 27 s on 16 vCPUs (AMD EPYC)."]}}